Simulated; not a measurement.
{"formula": "Co3TeO8", "space_group": "P6_3mc", "property": "a calculation that gave no result", "of": {"calculation": "the phonons' Boltzmann equation", "settings": {"functional": "r2SCAN+U", "temperature": 300, "grain": 100}}, "method": {"name": "the phonons' Boltzmann equation, for the crystal as relaxed in r²SCAN+U (U = 2.3 eV on Co)", "program": "dft"}, "notes": ["The remaining notes are on the crystal's structure and ground state.", "r²SCAN+U can choose the wrong magnetic order, or give one to a crystal that really has none."], "caution": "The crystal's structure or ground state is in some doubt; see the notes after the results.", "structure": {"cell": {"a": 5.641, "c": 8.897}, "sites": [["Co", "6c", 0.1702, 0.8298, 0], ["Te", "2b", "1/3", "2/3", 0.2766], ["O", "2a", 0, 0, 0.0889], ["O", "2b", "1/3", "2/3", 0.896], ["O", "6c", 0.1628, 0.8372, 0.3804], ["O", "6c", 0.4833, 0.5167, 0.1238]], "relaxed_in": "r²SCAN+U (U = 2.3 eV on Co)", "starting_structure": "a calculated one from the Alexandria database"}, "ground_state": {"method": "r²SCAN+U", "program": "dft", "energy_above_hull_meV_per_atom": 88, "magnetic_order": "ferromagnetic", "kind_of_order_is_decided_in_this_method": false}, "notes_on_the_results": {"notes": ["The conductivity isn't settled, since in 2 of the first 2 pairs of displaced supercells the electrons settled with other magnetic moments than the crystal's at rest.", "The remaining notes are on the crystal's structure and ground state.", "Learned potentials relaxed some other structures of this formula and put them higher, and DFT didn't calculate them, so one may still be lower.", "The magnetic order is undecided, since the lowest states are too close to rank with confidence.", "Where the moments lie on non-metals, the gap in r²SCAN+U can be far narrower than a hybrid functional's."]}, "run_times": {"this_calculation": ["Drawing of randomly displaced supercells: 2 s on 4 vCPUs (AMD EPYC).", "r²SCAN+U single point, 4 runs (spin-polarised): from 84 s (72 atoms, 2×2×2 k-mesh) to 9.0 min (120 atoms, 6 k-points) on 16 vCPUs (AMD EPYC), summing to 16 min.", "Together these used 4.4 vCPU-hours."]}}